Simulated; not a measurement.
{"material": "Au(111) on RhSi(001) (FeSi structure)", "family": "metal films on silicides and a germanide", "design": {"metal": "Au(111)", "substrate": "RhSi(001)"}, "interface": "Au(111) on RhSi(001) (FeSi structure)", "metal_structure": "fcc", "model": "A clean film on a clean face, at 0 K. It is strained to a common cell with at least six of its atoms to a layer, and never to a smaller one or a multiple of that, even where the two lattices match, so it usually meets the face at many different sites. The work of adhesion is the work to part them, or twice the metal's surface energy if that is less. The contact angle follows from it by the Young–Dupré equation.", "method": "r²SCAN+rVV10 with PAW at 450 eV, in the DFT code. The learned potential PET-MAD searched for the face's reconstruction and the film's placing, and DFT relaxed the lowest that it found, with the ceramic's lower half held and the film's outer layers rigid. There is no dipole correction. Each material's crystal and surface energy, and an insulator's band edges, were calculated once beforehand, and aren't among this design's timed runs.", "check_against_measurements": {"summary": "No measurement of wetting was found for these crystals, so the values are unchecked. On insulating oxides and halides, the same method's changes were 0.73 J/m² off, against 0.84 for predicting none.", "properties": {}}, "work_of_adhesion_J_per_m2": 2.23, "work_to_part_J_per_m2": 2.23, "work_to_part_before_sides_relax_J_per_m2": 2.47, "work_to_part_by_PET_MAD_J_per_m2": 1.65, "contact_angle_degrees": 35, "metal_surface_energy_J_per_m2": 1.22, "ceramic_surface_energy_mean_of_both_faces_J_per_m2": 1.84, "first_layer_above_highest_ceramic_atom_angstrom": 2.08, "first_layer_to_nearest_ceramic_atom": {"Au–Rh": {"least_angstrom": 2.64, "mean_angstrom": 2.84}, "Au–Si": {"least_angstrom": 2.41, "mean_angstrom": 2.78}}, "in_the_top_angstrom_of_a_cell_of_the_bare_face": "2 Rh and 2 Si", "area_angstrom2": 109.2, "film_principal_strains": [0.0192, -0.0192], "angle_as_laid_between_film_shortest_in_plane_bond_and_face_shortest_repeat_degrees": 12.5, "k_mesh": [3, 3, 1], "crystals": ["RhSi is indexed in P213, with a = 4.672 Å, as DFT relaxed it. It started from the Materials Project's entry mp-1483, which PET-MAD relaxed first."], "structure_relaxed_by_PET_MAD": {"cell_angstrom": [[4.672, 9.345, 0.0], [-9.345, 4.672, 0.0], [0.0, 0.0, 28.237]], "elements": ["Rh", "Rh", "Rh", "Rh", "Rh", "Si", "Si", "Si", "Si", "Si", "Si", "Si", "Si", "Si", "Si", "Rh", "Rh", "Rh", "Rh", "Rh", "Rh", "Rh", "Rh", "Rh", "Rh", "Si", "Si", "Si", "Si", "Si", "Si", "Si", "Si", "Si", "Si", "Rh", "Rh", "Rh", "Rh", "Rh", "Rh", "Rh", "Rh", "Rh", "Rh", "Si", "Si", "Si", "Si", "Si", "Si", "Si", "Si", "Si", "Si", "Rh", "Rh", "Rh", "Rh", "Rh", "Rh", "Rh", "Rh", "Rh", "Rh", "Si", "Si", "Si", "Si", "Si", "Si", "Si", "Si", "Si", "Si", "Rh", "Rh", "Rh", "Rh", "Rh", "Au", "Au", "Au", "Au", "Au", "Au", "Au", "Au", "Au", "Au", "Au", "Au", "Au", "Au", "Au", "Au", "Au", "Au", "Au", "Au", "Au", "Au", "Au", "Au", "Au", "Au", "Au", "Au", "Au", "Au", "Au", "Au", "Au", "Au", "Au", "Au", "Au", "Au", "Au", "Au", "Au", "Au", "Au", "Au", "Au", "Au", "Au", "Au", "Au", "Au", "Au", "Au", "Au", "Au", "Au", "Au", "Au", "Au", "Au", "Au"], "positions_angstrom": [[-3.872, 5.392, 5.5], [-3.872, 10.064, 5.5], [-8.545, 5.392, 5.5], [0.8, 5.392, 5.5], [0.8, 10.064, 5.5], [-3.092, 7.663, 5.532], [-3.092, 12.335, 5.532], [-7.764, 7.663, 5.532], [1.581, 7.663, 5.532], [-3.092, 2.99, 5.532], [-1.546, 5.428, 6.176], [-1.546, 10.1, 6.176], [-6.218, 5.428, 6.176], [-6.218, 10.1, 6.176], [3.127, 10.1, 6.176], [-0.74, 7.736, 6.316], [-5.412, 3.064, 6.316], [-5.412, 7.736, 6.316], [-5.412, 12.408, 6.316], [-0.74, 3.064, 6.316], [-3.04, 8.623, 7.76], [-7.712, 3.95, 7.76], [1.633, 3.95, 7.76], [1.633, 8.623, 7.76], [-3.039, 3.95, 7.76], [-3.93, 6.275, 7.733], [-3.93, 10.948, 7.733], [0.742, 1.603, 7.733], [0.742, 6.275, 7.733], [0.742, 10.948, 7.733], [-0.737, 8.608, 8.598], [-5.41, 3.935, 8.598], [-5.41, 8.608, 8.598], [3.935, 8.608, 8.598], [-0.737, 3.935, 8.598], [-1.622, 6.295, 8.622], [-1.622, 10.967, 8.622], [-6.295, 6.295, 8.622], [3.05, 6.295, 8.622], [-1.622, 1.622, 8.622], [-3.956, 5.407, 10.062], [-3.952, 10.091, 10.061], [-8.621, 5.407, 10.062], [0.712, 5.414, 10.052], [0.707, 10.074, 10.065], [-3.064, 7.762, 10.09], [-3.066, 12.44, 10.106], [-7.738, 7.765, 10.075], [1.598, 7.761, 10.108], [-3.082, 3.089, 10.088], [-1.614, 5.412, 10.954], [-1.613, 10.078, 10.943], [-6.267, 5.421, 10.963], [-6.283, 10.109, 10.944], [3.062, 10.077, 10.939], [-0.717, 7.735, 10.976], [-5.4, 3.091, 10.949], [-5.376, 7.766, 10.926], [-5.386, 12.436, 10.956], [-0.72, 3.086, 10.92], [-3.1, 8.631, 12.401], [-7.752, 3.981, 12.442], [1.584, 3.985, 12.365], [1.569, 8.649, 12.43], [-3.107, 3.953, 12.413], [-3.918, 6.253, 12.484], [-3.924, 10.949, 12.498], [-8.567, 6.282, 12.429], [0.741, 6.27, 12.501], [0.762, 10.964, 12.443], [-0.801, 8.611, 13.305], [-5.428, 3.988, 13.343], [-5.405, 8.738, 13.179], [3.923, 8.657, 13.279], [-0.723, 3.98, 13.205], [-1.585, 6.255, 13.256], [-1.575, 10.958, 13.196], [-6.209, 6.347, 13.202], [3.096, 6.311, 13.229], [-1.53, 1.641, 13.174], [-6.276, 15.642, 15.838], [-6.819, 12.81, 15.436], [-2.88, 19.321, 15.495], [-3.707, 16.564, 14.892], [-8.446, 17.542, 15.276], [-8.826, 14.766, 14.959], [-9.591, 11.987, 15.486], [-5.728, 18.515, 15.572], [-10.721, 19.302, 15.664], [-11.216, 16.511, 15.726], [-11.871, 13.745, 15.307], [-7.932, 20.341, 15.509], [-4.058, 13.727, 15.356], [-13.994, 15.577, 15.546], [-10.123, 22.11, 15.51], [-5.125, 16.933, 17.984], [-5.787, 14.026, 18.018], [-6.41, 11.237, 17.921], [-2.379, 17.779, 17.912], [-7.368, 18.725, 17.94], [-8.058, 15.94, 17.918], [-8.556, 13.156, 17.846], [-4.522, 19.712, 17.921], [-9.531, 20.616, 17.955], [-10.158, 17.814, 18.006], [-10.762, 14.92, 17.943], [-6.716, 21.534, 17.898], [-12.403, 19.677, 17.888], [-12.956, 16.852, 17.955], [-13.559, 14.037, 17.908], [-4.033, 18.096, 20.37], [-4.656, 15.293, 20.37], [-5.279, 12.489, 20.37], [-5.902, 9.686, 20.37], [-6.214, 19.965, 20.37], [-6.837, 17.162, 20.37], [-7.46, 14.358, 20.37], [-8.083, 11.555, 20.37], [-8.394, 21.834, 20.37], [-9.017, 19.031, 20.37], [-9.64, 16.227, 20.37], [-10.263, 13.424, 20.37], [-11.198, 20.9, 20.37], [-11.821, 18.096, 20.37], [-12.444, 15.293, 20.37], [-6.317, 15.604, 22.738], [-6.94, 12.801, 22.738], [-2.891, 19.342, 22.738], [-3.514, 16.539, 22.738], [-8.498, 17.473, 22.738], [-9.121, 14.67, 22.738], [-9.744, 11.866, 22.738], [-5.694, 18.408, 22.738], [-10.678, 19.342, 22.738], [-11.301, 16.539, 22.738], [-11.924, 13.735, 22.738], [-7.875, 20.277, 22.738], [-4.137, 13.735, 22.738], [-14.105, 15.604, 22.738], [-10.055, 22.146, 22.738]]}, "structure_relaxed_by_DFT": {"cell_angstrom": [[4.672, 9.345, 0.0], [-9.345, 4.672, 0.0], [0.0, 0.0, 28.237]], "elements": ["Rh", "Rh", "Rh", "Rh", "Rh", "Si", "Si", "Si", "Si", "Si", "Si", "Si", "Si", "Si", "Si", "Rh", "Rh", "Rh", "Rh", "Rh", "Rh", "Rh", "Rh", "Rh", "Rh", "Si", "Si", "Si", "Si", "Si", "Si", "Si", "Si", "Si", "Si", "Rh", "Rh", "Rh", "Rh", "Rh", "Rh", "Rh", "Rh", "Rh", "Rh", "Si", "Si", "Si", "Si", "Si", "Si", "Si", "Si", "Si", "Si", "Rh", "Rh", "Rh", "Rh", "Rh", "Rh", "Rh", "Rh", "Rh", "Rh", "Si", "Si", "Si", "Si", "Si", "Si", "Si", "Si", "Si", "Si", "Rh", "Rh", "Rh", "Rh", "Rh", "Au", "Au", "Au", "Au", "Au", "Au", "Au", "Au", "Au", "Au", "Au", "Au", "Au", "Au", "Au", "Au", "Au", "Au", "Au", "Au", "Au", "Au", "Au", "Au", "Au", "Au", "Au", "Au", "Au", "Au", "Au", "Au", "Au", "Au", "Au", "Au", "Au", "Au", "Au", "Au", "Au", "Au", "Au", "Au", "Au", "Au", "Au", "Au", "Au", "Au", "Au", "Au", "Au", "Au", "Au", "Au", "Au", "Au", "Au", "Au"], "positions_angstrom": [[-3.872, 5.392, 5.5], [-3.872, 10.064, 5.5], [-8.545, 5.392, 5.5], [0.8, 5.392, 5.5], [0.8, 10.064, 5.5], [-3.092, 7.663, 5.532], [-3.092, 12.335, 5.532], [-7.764, 7.663, 5.532], [1.581, 7.663, 5.532], [-3.092, 2.99, 5.532], [-1.546, 5.428, 6.176], [-1.546, 10.1, 6.176], [-6.218, 5.428, 6.176], [-6.218, 10.1, 6.176], [3.127, 10.1, 6.176], [-0.74, 7.736, 6.316], [-5.412, 3.064, 6.316], [-5.412, 7.736, 6.316], [-5.412, 12.408, 6.316], [-0.74, 3.064, 6.316], [-3.04, 8.623, 7.76], [-7.712, 3.95, 7.76], [1.633, 3.95, 7.76], [1.633, 8.623, 7.76], [-3.039, 3.95, 7.76], [-3.93, 6.275, 7.733], [-3.93, 10.948, 7.733], [0.742, 1.603, 7.733], [0.742, 6.275, 7.733], [0.742, 10.948, 7.733], [-0.737, 8.608, 8.598], [-5.41, 3.935, 8.598], [-5.41, 8.608, 8.598], [3.935, 8.608, 8.598], [-0.737, 3.935, 8.598], [-1.622, 6.295, 8.622], [-1.622, 10.967, 8.622], [-6.295, 6.295, 8.622], [3.05, 6.295, 8.622], [-1.622, 1.622, 8.622], [-3.962, 5.404, 10.059], [-3.954, 10.088, 10.061], [-8.623, 5.406, 10.06], [0.709, 5.414, 10.053], [0.708, 10.075, 10.064], [-3.064, 7.755, 10.094], [-3.063, 12.437, 10.114], [-7.736, 7.758, 10.086], [1.598, 7.756, 10.113], [-3.079, 3.09, 10.091], [-1.61, 5.418, 10.947], [-1.605, 10.077, 10.939], [-6.261, 5.426, 10.963], [-6.272, 10.102, 10.933], [3.072, 10.076, 10.93], [-0.714, 7.727, 10.972], [-5.391, 3.083, 10.955], [-5.37, 7.751, 10.925], [-5.376, 12.426, 10.957], [-0.714, 3.077, 10.917], [-3.08, 8.637, 12.387], [-7.734, 4.002, 12.427], [1.602, 3.993, 12.356], [1.585, 8.651, 12.409], [-3.084, 3.974, 12.394], [-3.91, 6.262, 12.486], [-3.906, 10.955, 12.496], [-8.567, 6.286, 12.434], [0.757, 6.276, 12.481], [0.778, 10.972, 12.41], [-0.787, 8.625, 13.289], [-5.426, 4.005, 13.316], [-5.39, 8.747, 13.155], [3.922, 8.686, 13.247], [-0.712, 3.996, 13.177], [-1.572, 6.272, 13.263], [-1.577, 10.966, 13.19], [-6.204, 6.37, 13.213], [3.108, 6.316, 13.216], [-1.54, 1.664, 13.162], [-6.242, 15.674, 15.8], [-6.796, 12.842, 15.387], [-2.906, 19.35, 15.446], [-3.678, 16.592, 14.886], [-8.426, 17.566, 15.232], [-8.769, 14.814, 14.884], [-9.578, 12.047, 15.452], [-5.738, 18.546, 15.53], [-10.721, 19.285, 15.634], [-11.175, 16.492, 15.712], [-11.879, 13.735, 15.264], [-7.994, 20.359, 15.421], [-4.034, 13.737, 15.306], [-13.954, 15.611, 15.484], [-10.147, 22.152, 15.486], [-5.124, 16.968, 17.908], [-5.778, 14.021, 17.925], [-6.399, 11.233, 17.817], [-2.389, 17.788, 17.835], [-7.389, 18.729, 17.845], [-8.076, 15.948, 17.826], [-8.532, 13.176, 17.777], [-4.516, 19.737, 17.845], [-9.542, 20.629, 17.877], [-10.159, 17.826, 17.941], [-10.763, 14.888, 17.88], [-6.724, 21.51, 17.783], [-12.426, 19.694, 17.798], [-12.949, 16.86, 17.879], [-13.547, 14.039, 17.821], [-4.027, 18.084, 20.221], [-4.65, 15.28, 20.221], [-5.273, 12.477, 20.221], [-5.896, 9.673, 20.221], [-6.208, 19.953, 20.221], [-6.831, 17.149, 20.221], [-7.454, 14.346, 20.221], [-8.077, 11.542, 20.221], [-8.388, 21.822, 20.221], [-9.011, 19.018, 20.221], [-9.634, 16.215, 20.221], [-10.257, 13.411, 20.221], [-11.192, 20.887, 20.221], [-11.815, 18.084, 20.221], [-12.438, 15.28, 20.221], [-6.312, 15.592, 22.588], [-6.934, 12.788, 22.588], [-2.885, 19.33, 22.588], [-3.508, 16.526, 22.588], [-8.492, 17.461, 22.588], [-9.115, 14.657, 22.588], [-9.738, 11.854, 22.588], [-5.689, 18.395, 22.588], [-10.672, 19.33, 22.588], [-11.296, 16.526, 22.588], [-11.918, 13.723, 22.588], [-7.869, 20.264, 22.588], [-4.131, 13.723, 22.588], [-14.099, 15.592, 22.588], [-10.05, 22.133, 22.588]]}, "run_times": ["search of a film's placings with PET-MAD (140 atoms): 76 s on 16 vCPUs (AMD EPYC).", "r²SCAN+rVV10 relaxation of a slab, 5 runs (60 to 140 atoms): 91 to 595 s each on 16 vCPUs (AMD EPYC, Intel Xeon)."]}